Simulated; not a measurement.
{"formula": "Ba3Bi2ScO9", "space_group": "P-3m1", "property": "relaxed structure and formation energy", "method": {"name": "r²SCAN", "program": "dft", "known_error": "On oxides and halides in our tests, it missed measured formation enthalpies by 0.07 eV per atom and volumes by 1% on average. Its competing phases and elements may have used any of our builds. Put on one zero, their energies agreed within 0.13 meV per atom in nine of ten, but about one magnetic run in fifty ended in another state."}, "notes": ["A learned potential took the relaxation's first steps, and DFT finished it. No distortion of lower symmetry was looked for, except any that an order of spins or orbitals brings, so the crystal may be unstable against one.", "The values with spin–orbit coupling rest on a further run, with no atom moved. All the others leave it out. In our tests on four compounds of Pb, formation energies lay 0.12 eV per atom below measured enthalpies on average without the coupling, and 0.03 below with it.", "The hull is built from a list of measured and predicted phases of these elements, in the same method. Most of those were relaxed by a learned potential and then loosely by DFT, which in a few left the potential's cell as it was.", "In our tests the cohesive energies of 22 transition metals missed by 0.4 eV per atom on average, and a compound carries its elements' errors in proportion.", "Without spin–orbit coupling, which lowers free atoms of Tl, Pb, Bi and Po, the cohesive energy is too high.", "The states at the Fermi level are averaged over about 0.1 eV.", "A label such as Ba1 counts that element's sites, in the structure's order.", "Our list of phases has no other structure of this formula, so none was compared."], "caution": "Some of these results are doubtful; see the notes after them.", "structure": {"cell": {"a": 6.011, "c": 7.378}, "sites": [["Ba", "1a", 0, 0, 0], ["Ba", "2d", "1/3", "2/3", 0.3366], ["Bi", "2d", "1/3", "2/3", 0.824], ["Sc", "1b", 0, 0, 0.5], ["O", "3e", 0.5, 0, 0], ["O", "6i", 0.165, 0.835, 0.6639]], "relaxed_in": "r²SCAN", "before_relaxation": {"source": "a calculated one from the Alexandria database", "space_group": "P-3m1", "cell": {"a": 6.09, "c": 7.477}, "sites": [["Ba", "1a", 0, 0, 0], ["Ba", "2d", "1/3", "2/3", 0.3363], ["Bi", "2d", "1/3", "2/3", 0.8234], ["Sc", "1b", 0, 0, 0.5], ["O", "3e", 0.5, 0, 0], ["O", "6i", 0.1643, 0.8357, 0.6631]]}}, "values": {"formation_energy_eV_per_atom": -2.424, "energy_above_hull_meV_per_atom": 25, "cohesive_energy_eV_per_atom": 5.11, "band_gap_eV": 0.0, "states_at_fermi_level_per_eV_per_atom": 0.14, "unenhanced_sommerfeld_coefficient_mJ_per_K2_per_mol_of_atoms": 0.32, "density_g_per_cm3": 7.33, "volume_Å3_per_atom": 15.39, "magnetic_order": "none", "formation_energy_with_spin_orbit_eV_per_atom": -2.361, "band_gap_with_spin_orbit_eV": 0.0, "states_at_fermi_level_with_spin_orbit_per_eV_per_atom": 0.14, "dimensions_of_bonding": 3, "is_polar": false, "nearest_neighbours_Å": {"Sc–O": 2.1, "Bi–O": 2.11, "Ba–O": 2.98}, "neighbours": {"Ba1": "12 O (6 at 3.01 and 6 at 3.02 Å) [BaO₁₂ cuboctahedron]", "Ba2": "12 O (3 at 2.98, 6 at 3.01 and 3 at 3.03 Å) [BaO₁₂ cuboctahedron]", "Bi": "6 O (3 at 2.11 and 3 at 2.17 Å) [BiO₆ octahedron]", "Sc": "6 O at 2.10 Å [ScO₆ octahedron]", "O1": "2 Bi at 2.17 Å (180° apart) and 4 Ba (2 at 3.01 and 2 at 3.03 Å)", "O2": "1 Sc at 2.10 Å, 1 Bi at 2.11 Å (Sc–O–Bi 179°) and 4 Ba (1 at 2.98, 2 at 3.01 and 1 at 3.02 Å)"}, "shortest_distances_of_other_pairs_Å": {"Ba–Bi": 3.6, "Ba–Sc": 3.67}, "lowest_mixture_of_other_formulas": [{"formula": "Ba2BiScO6", "space_group": "Fm-3m", "share_of_atoms": 0.667, "formation_energy_eV_per_atom": -2.677, "structure_is_from": "Alexandria"}, {"formula": "BaBiO3", "space_group": "C2/m", "share_of_atoms": 0.333, "formation_energy_eV_per_atom": -1.995, "structure_is_from": "the Materials Project"}], "energy_above_that_mixture_meV_per_atom": 25}, "notes_on_the_results": {"notes": ["Through its 12 O, Ba1 shares faces with 6 Ba, 6 Bi and 2 Sc, and corners with 12 Ba. Through its 12 O, Ba2 shares faces with 6 Ba, 5 Bi and 3 Sc, and corners with 12 Ba. Through its 6 O, Bi shares faces with 8 Ba, and corners with 3 Bi (Bi–O–Bi 180°) and 3 Sc. Through its 6 O, Sc shares faces with 8 Ba, and corners with 6 Bi.", "The formation energy is relative to bcc Ba, rhombohedral Bi, hcp Sc (ferromagnetic in r²SCAN, unlike the real metal; the moments lower that metal by about 40 meV per Sc atom) and O₂ molecules.", "No lower state came from starting with parallel spins.", "By the formula's charges, its Bi has a partly filled s shell, so in the real crystal those ions may split into two valences and open a gap. In our tests BaBiO₃, SrBiO₃ and BiO₂ were metals with one Bi site, but had gaps in lower forms with two."]}, "run_times": {"relaxation_and_ground_state": ["The learned potential PET-MAD, first guess at the structure, which DFT may not use (15 atoms): 14 s on 4 vCPUs (Intel Xeon).", "r²SCAN single point, 4 runs (15 atoms): from 9 s (36 k-points, spin-polarised) to 14 s (100 k-points, spin-polarised, light settings) on 4 vCPUs (AMD EPYC), summing to 45 s.", "r²SCAN single point (15 atoms, 448 k-points): 6 s on 16 vCPUs (AMD EPYC).", "r²SCAN relaxation (15 atoms, 240 k-points, 5 steps): 12 s on 16 vCPUs (AMD EPYC).", "r²SCAN single point with band energies (15 atoms, 243 k-points, bands at 117 k-points): 10 s on 16 vCPUs (AMD EPYC).", "r²SCAN single point with density of states (15 atoms, 100 k-points, 800-point k-mesh for the density of states): 12 s on 16 vCPUs (AMD EPYC).", "r²SCAN+SOC single point with density of states (15 atoms, 100 k-points, 800-point k-mesh for the density of states): 25 s on 16 vCPUs (AMD EPYC).", "Together these used 21 vCPU-minutes."]}}